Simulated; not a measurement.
{"formula": "Sr2CdGe2OS6", "space_group": "P-42_1m", "property": "the gap and the moments in a hybrid functional", "method": {"name": "a hybrid functional, starting from the crystal as relaxed in r²SCAN", "program": "dft", "settings": {"hybrid": "r2SCANh"}, "run_in": "r²SCANh", "as_run": ["The DFT code calculated the crystal as relaxed in r²SCAN, with no atom moved, in r²SCANh, which has 10% exact exchange at every range, with the rest of exchange and correlation from r²SCAN."], "in_general": "Bands and any moments are made self-consistent in the hybrid from the ground state's magnetic order, with atoms held and without spin–orbit coupling. The less a crystal screens, the more exact exchange it needs. In our tests against 125 nonmagnetic solids' measured gaps, HSE06 was mostly nearer where PBE0 gave under 5 eV, which averaged 0.5 too wide. PBE0 was nearer above. Beyond 6.5 eV both fell short. The DFT code gives the levels and the moments, and our own scripts find the band edges among them."}, "notes": ["The DFT code calculated the crystal as relaxed in r²SCAN, with no atom moved, in r²SCANh, which has 10% exact exchange at every range, with the rest of exchange and correlation from r²SCAN."], "structure": {"cell": {"a": 9.665, "c": 6.24}, "sites": [["Sr", "4e", 0.1558, 0.6558, 0.4875], ["Cd", "2a", 0, 0, 0], ["Ge", "4e", 0.3762, 0.8762, 0.0951], ["O", "2c", 0, 0.5, 0.788], ["S", "4e", 0.3664, 0.8664, 0.7507], ["S", "8f", 0.0623, 0.1848, 0.7345]], "relaxed_in": "r²SCAN", "starting_structure": "a measured one from the Crystallography Open Database"}, "values": {"band_gap_by_r²SCANh_in_eV": 3.57}, "notes_on_the_results": {"notes": ["Band gap (r²SCANh): 3.57 eV, indirect, from Z to Γ. The least direct gap is 3.64 eV, at Γ. r²SCAN's own gap is 2.90 eV, and its least direct gap is 2.98 eV."]}, "run_times": {"this_calculation": ["r²SCANh single point with band energies (24 atoms, 16 k-points, bands at 2 k-points): 71 s on 16 vCPUs (AMD EPYC)."]}}